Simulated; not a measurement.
{"formula": "NiCoMnTe3", "space_group": "P2_1/m", "property": "altermagnetism and spin splitting", "method": {"name": "r²SCAN+rVV10", "program": "dft", "known_error": "Its classing of a given order agreed with a second analysis for all 137 antiferromagnets in our tests, so it is as sure as the calculated order and structure."}, "notes": ["These values belong to the calculated collinear order, which may well not be the real one, and another order would have others.", "In the calculated order, spins are parallel out to 2.65 Å, and opposed in all of the Co–Mn pairs at 2.95 Å and in none of the Co–Co pairs at 3.79 Å. The real crystal's pattern can be another.", "The values leave out spin–orbit coupling.", "The remaining notes are on the crystal's structure and ground state.", "r²SCAN+rVV10 can give a metal moments that are too large, or that the real one lacks, and can choose the wrong order.", "r²SCAN puts the magnetic metals Cr, Fe and Co too low in energy beside many of their compounds, so this crystal's energy above the hull may be too high."], "caution": "The crystal's structure or ground state is in some doubt; see the notes after the results.", "values": {"is_altermagnet": false, "largest_spin_moment_within_a_sphere_μB": 3.82}, "structure": {"cell": {"a": 7.383, "b": 3.795, "c": 10.022, "beta": 106.11}, "sites": [["Ni", "2e", 0.0391, 0.25, 0.426], ["Co", "2e", 0.5915, 0.25, 0.0841], ["Mn", "2e", 0.2035, 0.25, 0.7013], ["Te", "2e", 0.5742, 0.25, 0.828], ["Te", "2e", 0.7346, 0.25, 0.5027], ["Te", "2e", 0.9489, 0.25, 0.1651]], "relaxed_in": "r²SCAN+rVV10", "starting_structure": "a calculated one from the Open Quantum Materials Database"}, "ground_state": {"method": "r²SCAN+rVV10", "program": "dft", "energy_above_hull_meV_per_atom": 78, "magnetic_order": "antiferromagnetic", "kind_of_order_is_decided_in_this_method": false}, "notes_on_the_results": {"notes": ["It isn't an altermagnet, since a translation takes one spin's atoms to the other's, which makes the two spins' bands the same at every k-point. None of the orders that were searched is one.", "The remaining notes are on the crystal's structure and ground state.", "The magnetic order is undecided, since the lowest states are too close to rank with confidence."]}}